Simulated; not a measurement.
{"formula": "RuBr3F", "space_group": "P2/c", "property": "electric field gradients and quadrupole couplings", "method": {"name": "r²SCAN+rVV10", "program": "dft", "known_error": "In our tests on 74 crystals, none a known magnet or with a U, 83 quadrupole couplings lay typically 10% from the measured ones, but small ones can be far off, and in four salts with nearly degenerate d orbitals Fe's Mössbauer splittings were mostly 1.6 to 3 times too large."}, "notes": ["The gradients are for atoms at rest. Vzz is the tensor's principal value of largest size. A coupling is the size of eQVzz/h, for the isotope's tabulated quadrupole moment Q (Stone, IAEA, INDC(NDS)-0833, 2021). A site's number counts its element's sites in the structure's order.", "The gradients are those of the magnetic state, whose order, uneven filling of the orbitals or slight distortion can give a site a gradient or an asymmetry that the structure's symmetry forbids. Where it makes a site's atoms differ, the largest is given. An NQR line leaves out the hyperfine field of that order, which would split it.", "The remaining notes are on the crystal's structure and ground state.", "Without a U, r²SCAN+rVV10 can turn an insulating oxide or halide with moments into a metal.", "r²SCAN+rVV10 can give a metal moments that are too large, or that the real one lacks, and can choose the wrong order."], "caution": "Some of these results are doubtful; see the notes after them.", "values": {"sites": {"Ru": {"Vzz_1e21_V_per_m2": -14.1, "asymmetry": 0.02, "isotope": "101Ru", "quadrupole_coupling_size_MHz": 157, "highest_NQR_line_MHz": 47.1}, "Br1": {"Vzz_1e21_V_per_m2": -48.3, "asymmetry": 0.56, "Vzz_axis": "at 88° to its shortest bond (to Ru)", "isotope": "79Br", "quadrupole_coupling_size_MHz": 361, "highest_NQR_line_MHz": 190}, "Br2": {"Vzz_1e21_V_per_m2": -32.1, "asymmetry": 0.52, "Vzz_axis": "at 89° to its shortest bond (to Ru)", "isotope": "79Br", "quadrupole_coupling_size_MHz": 239, "highest_NQR_line_MHz": 125}, "Br3": {"Vzz_1e21_V_per_m2": 35.3, "asymmetry": 0.27, "Vzz_axis": "towards a neighbouring Ru", "isotope": "79Br", "quadrupole_coupling_size_MHz": 264, "highest_NQR_line_MHz": 133}, "F": {"Vzz_1e21_V_per_m2": -12.2, "asymmetry": 0.87}}}, "structure": {"cell": {"a": 6.496, "b": 8.301, "c": 10.916, "beta": 94.84}, "sites": [["Ru", "4g", 0.0763, 0.1595, 0.1098], ["Br", "4g", 0.0036, 0.4502, 0.1233], ["Br", "4g", 0.1123, 0.1407, 0.5933], ["Br", "4g", 0.4023, 0.2004, 0.0376], ["F", "4g", 0.1832, 0.135, 0.2919]], "relaxed_in": "r²SCAN+rVV10", "starting_structure": "a calculated one from the Alexandria database"}, "ground_state": {"method": "r²SCAN+rVV10", "program": "dft", "energy_above_hull_meV_per_atom": 117, "magnetic_order": "antiferromagnetic"}, "notes_on_the_results": {"notes": ["By Löwdin's projections, Br1's p orbital along the axis of Vzz holds 1.97 electrons, and the two across it 1.56 each on average; Br2's p orbital along the axis of Vzz holds 1.89 electrons, and the two across it 1.62 each on average; Br3's p orbital along the axis of Vzz holds 1.50 electrons, and the two across it 1.83 each on average. These counts move charge from anions to cations, so they compare only between sites with like neighbours, and to about 0.03 electron. In our tests such counts followed large changes of a gradient, but not always those of about 10%.", "At Ru and F, a coarser mesh of k-points may change the gradient by up to a quarter, or by 0.04 × 10²¹ V/m² where it is small.", "Where the asymmetry is near 1, Vzz's sign and axis say little.", "The remaining notes are on the crystal's structure and ground state.", "The ground state leaves out spin–orbit coupling, which is strong on Ru, and can change or remove the moments, and with them the order and any gap."]}, "run_times": {"this_property": ["r²SCAN+rVV10 single point with electric field gradients, 2 runs (20 atoms, spin-polarised): 4.1 min (160 k-points) and 5.1 min (320 k-points) on 16 vCPUs (Intel Xeon).", "r²SCAN+rVV10 single point (20 atoms, 160 k-points, spin-polarised): 4.1 min on 16 vCPUs (Intel Xeon).", "Together these used 3.5 vCPU-hours."]}}